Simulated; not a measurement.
{"material": "amorphous Ti₃₇La₃₆Hf₂₇ oxide", "nominal_atomic_percent": {"Hf": 9.57, "La": 12.77, "O": 64.54, "Ti": 13.12}, "how_its_cells_were_made": "The learned potential PET-MAD-S 1.6 cooled 6 melts of about 99 atoms (starting temperature 4100 to 4500 K) at 90 to 99 K/ps, with its pressure corrected to DFT's, to 45% of their starting temperature, and then to 300 K in a few ps. VASP, in r²SCAN+rVV10 without spin, then relaxed each glass's atoms and volume at 0 K. Springs kept the hot anions from pairing. So fast a quench leaves more disorder than a real glass has, and the composition may really crystallise or unmix.", "cell": "Number 3 of 6. One cell's values scatter about the glass's.", "atoms_in_the_cell": {"Hf": 10, "La": 12, "O": 64, "Ti": 13}, "structure": {"method": "A learned potential's quench, last relaxed in r²SCAN+rVV10 by our DFT code.", "cubic_cell_side_angstrom": 11.052, "positions_angstrom": {"Hf": [[2.97, 10.14, 1.06], [8.17, 10.79, 2.15], [3.75, 4.13, 6.66], [3.19, 0.74, 4.56], [5.73, 8.25, 1.0], [6.46, 5.23, 7.32], [0.04, 10.22, 3.36], [3.48, 7.28, 9.14], [0.85, 9.09, 9.95], [8.84, 10.08, 10.06]], "La": [[8.48, 8.16, 5.11], [0.83, 9.7, 6.58], [2.84, 6.18, 1.2], [9.25, 6.82, 8.54], [8.96, 3.15, 3.19], [5.3, 2.26, 2.17], [0.86, 4.15, 8.85], [0.62, 6.06, 5.14], [4.44, 3.9, 9.98], [8.35, 3.3, 10.27], [9.41, 7.37, 1.45], [6.42, 1.47, 6.54]], "O": [[10.18, 7.75, 6.54], [1.43, 10.73, 10.89], [1.75, 8.27, 8.34], [4.82, 8.48, 8.14], [6.53, 9.67, 2.92], [3.6, 2.17, 6.11], [1.25, 0.2, 4.51], [7.17, 7.16, 6.98], [7.84, 8.83, 8.86], [2.05, 5.02, 6.53], [6.19, 10.88, 8.38], [10.49, 5.22, 7.24], [8.83, 0.74, 7.01], [7.57, 6.54, 3.6], [0.94, 8.48, 4.5], [5.2, 5.05, 5.49], [0.6, 4.0, 2.8], [3.44, 0.53, 9.12], [8.81, 4.95, 1.56], [10.11, 8.3, 10.43], [9.69, 2.99, 8.11], [0.4, 6.28, 1.43], [4.8, 9.93, 0.02], [6.38, 4.15, 0.35], [5.54, 3.36, 7.79], [1.34, 3.83, 0.33], [10.17, 2.52, 5.33], [3.6, 9.59, 4.5], [3.62, 3.78, 1.33], [2.9, 3.11, 8.34], [6.69, 9.74, 5.95], [7.48, 1.51, 1.77], [5.24, 0.52, 4.65], [9.98, 2.7, 0.95], [9.78, 0.71, 3.18], [0.24, 1.87, 9.82], [5.41, 1.72, 10.65], [3.88, 8.49, 2.02], [9.89, 10.79, 0.76], [7.67, 3.91, 6.29], [2.61, 6.6, 3.63], [9.36, 9.09, 2.95], [2.44, 8.26, 10.83], [1.48, 9.31, 2.21], [10.18, 5.04, 10.28], [8.73, 0.97, 9.67], [7.77, 1.32, 4.6], [2.96, 10.91, 6.55], [7.53, 9.64, 0.53], [3.07, 2.56, 3.6], [0.81, 1.14, 7.39], [2.58, 5.62, 9.85], [3.7, 0.33, 2.38], [4.52, 5.67, 8.08], [5.31, 6.35, 2.23], [7.63, 5.15, 8.89], [9.99, 10.15, 5.2], [9.66, 5.01, 4.76], [6.58, 4.14, 3.07], [5.48, 7.78, 4.66], [7.28, 6.98, 0.74], [1.24, 1.37, 1.77], [4.76, 7.11, 10.72], [10.57, 10.26, 8.78]], "Ti": [[9.47, 3.98, 6.31], [9.37, 0.87, 5.25], [2.65, 1.27, 7.62], [6.94, 5.28, 1.62], [10.9, 4.58, 0.94], [0.01, 1.22, 0.43], [6.43, 8.96, 7.66], [2.58, 8.37, 3.55], [10.15, 1.23, 8.34], [2.0, 3.02, 2.19], [5.85, 6.15, 4.02], [5.07, 0.21, 9.79], [5.5, 9.69, 4.45]]}}, "density": {"method": "The volume that VASP's r²SCAN+rVV10 gave after the learned potential's quench.", "known_error": "It was 4% from the measured density (root mean square) in 45 oxide glasses and dense films.", "g_per_cm3": 6.27}, "thermal_conductivity": {"method": "Calculated by the harmonic theory of Allen and Feldman, in r²SCAN+rVV10 without spin, by our plane-wave PAW DFT code. That relaxed the cell's atoms again at its volume, to 0.003 eV/Å, and found its force constants by perturbation theory, at 500 eV and Γ. They were interpolated to 4×4×4 wavevectors, with the long-ranged forces of the Born charges. A mode's diffusivity sums its couplings to the others by the heat flux, and we gave that sum's delta function a Gaussian's standard deviation of 1.1 meV, which is four spacings of the lower half of the modes. The modes have Bose–Einstein statistics, and the structure is frozen at every temperature. Anharmonicity, the long free paths of sound waves, any electrons' heat and a film's interfaces are left out.", "known_error": "It usually reads low, and it failed its check on films. For about 55 bulk oxide glasses at room temperature, it gave a median 0.8 of the measured value, and 0.65 to 1.1 for eight in ten. About a quarter of those were measured as diffusivities, which we multiplied by our own heat capacities. For 19 oxide and nitride films the median was 0.8 too, but that range was 0.5 to 1.6, and it predicted the changes between one laboratory's films no better than assuming none. In–Zn and In–Ga–Zn oxides read 0.45 to 0.75, and no oxide of Hf or Zr could be checked. Other temperatures are nearly unchecked, and the cold values can be much lower still, as Si₃N₄'s was at 100 K.", "at_300_k_w_per_m_k": 0.797, "along_x_y_and_z_at_300_k_w_per_m_k": [0.83, 0.787, 0.773], "by_temperature_w_per_m_k": {"100 K": 0.394, "150 K": 0.546, "200 K": 0.658, "250 K": 0.739, "300 K": 0.797, "400 K": 0.869, "500 K": 0.908, "600 K": 0.932}}, "dielectric_response": {"method": "Perturbation theory in r²SCAN+rVV10 by our DFT code, on a shifted 2×2×2 mesh, with the ions' part from the harmonic modes at Γ. One soft mode can dominate that part in a cell.", "known_error": "These weren't themselves checked against measurements. In 356 oxide cells both constants were a median 2% above those of a method in VASP, whose static constant erred by about 25% against measured oxides. That one was 1.6 to 1.8 times too high for five of nine films with much La or Zr, and only 0.4 to 0.6 of the four highest measured constants, those of Nb₂O₅, SrTa₂O₆, LaLuO₃ and a bismuth borate.", "electronic_dielectric_constant": 4.46, "static_dielectric_constant": 21.3, "mean_born_charges_e": {"Hf": 5.04, "La": 4.27, "O": -2.52, "Ti": 4.58}}, "run_times": ["r²SCAN+rVV10 relaxation, perturbation theory with a field and Allen–Feldman sums in our DFT code (99 atoms): 695 s on 16 vCPUs (AMD EPYC)."]}